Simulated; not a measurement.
{"formula": "BaSeF", "space_group": "C2/m", "property": "shifts of the vibrations at Γ with pressure", "method": {"name": "harmonic modes at Γ, from force constants by displacements in r²SCAN+rVV10, in cells with 2% less and more volume, with the shape and atoms relaxed", "program": "The DFT code, with our own scripts for the modes and their slopes", "known_error": "In our tests on 14 insulators without moments, half of 62 measured slopes, all under 10 cm⁻¹ per GPa, were met within 0.4, and nine in ten within 1.1."}, "notes": ["A Grüneisen parameter is −d ln ν/d ln V, and a slope is that times the frequency over the bulk modulus, both at zero pressure and 0 K.", "In our tests, two codes' Grüneisen parameters differed by up to 0.15 for lines above 170 cm⁻¹, and mostly by up to 0.4 for those from 90 to 150, and none under 90 was compared. For a line near 90 cm⁻¹ that pressure softens fast, they were −5.9 and −4.4.", "Polar modes are taken at their transverse frequencies.", "The cell's angles change too, so the axes' changes needn't add up to the volume's.", "The remaining notes are on the crystal's structure and ground state.", "The gap in r²SCAN+rVV10 is typically 20 to 30% too narrow, by our tests."], "values": {"highest_mode_slope_cm-1_per_GPa": 3.6, "highest_mode_gruneisen_parameter": 0.58, "least_gruneisen_parameter_of_modes_from_50_cm-1": 0.2, "modes": [{"frequency_cm-1": 64, "symmetry": "Bg", "allowed_in": "Raman", "gruneisen_parameter": 0.2, "slope_cm-1_per_GPa": 0.2, "kinetic_energy_and_motion": "Ba 56%, Se 42%"}, {"frequency_cm-1": 82, "symmetry": "Bu", "allowed_in": "infrared", "gruneisen_parameter": 3.0, "slope_cm-1_per_GPa": 5.3, "kinetic_energy_and_motion": "Se 64%, Ba 35%; shifts Se₂ groups"}, {"frequency_cm-1": 86, "symmetry": "Ag", "allowed_in": "Raman", "gruneisen_parameter": 1.8, "slope_cm-1_per_GPa": 3.3, "kinetic_energy_and_motion": "Ba 73%, Se 26%"}, {"frequency_cm-1": 102, "symmetry": "Au", "allowed_in": "infrared", "gruneisen_parameter": 2.2, "slope_cm-1_per_GPa": 5.0, "kinetic_energy_and_motion": "Se 66%, Ba 29%; shifts Se₂ groups"}, {"frequency_cm-1": 112, "symmetry": "Bu", "allowed_in": "infrared", "gruneisen_parameter": 2.3, "slope_cm-1_per_GPa": 5.5, "kinetic_energy_and_motion": "Se 66%, Ba 32%; shifts Se₂ groups"}, {"frequency_cm-1": 120, "symmetry": "Ag", "allowed_in": "Raman", "gruneisen_parameter": 1.4, "slope_cm-1_per_GPa": 3.5, "kinetic_energy_and_motion": "Se 73%, Ba 25%; turns Se₂ groups"}, {"frequency_cm-1": 123, "symmetry": "Bg", "allowed_in": "Raman", "gruneisen_parameter": 1.8, "slope_cm-1_per_GPa": 4.8, "kinetic_energy_and_motion": "Se 55%, Ba 43%"}, {"frequency_cm-1": 125, "symmetry": "Ag", "allowed_in": "Raman", "gruneisen_parameter": 1.1, "slope_cm-1_per_GPa": 3.0, "kinetic_energy_and_motion": "Ba 99%"}, {"frequency_cm-1": 197, "symmetry": "Au", "allowed_in": "infrared", "gruneisen_parameter": 1.91, "slope_cm-1_per_GPa": 8.1, "kinetic_energy_and_motion": "F 87%"}, {"frequency_cm-1": 201, "symmetry": "Bu", "allowed_in": "infrared", "gruneisen_parameter": 1.84, "slope_cm-1_per_GPa": 8.0, "kinetic_energy_and_motion": "F 89%"}, {"frequency_cm-1": 209, "symmetry": "Bg", "allowed_in": "Raman", "gruneisen_parameter": 1.39, "slope_cm-1_per_GPa": 6.3, "kinetic_energy_and_motion": "F 96%"}, {"frequency_cm-1": 238, "symmetry": "Ag", "allowed_in": "Raman", "gruneisen_parameter": 1.42, "slope_cm-1_per_GPa": 7.3, "kinetic_energy_and_motion": "F 97%"}, {"frequency_cm-1": 239, "symmetry": "Bg", "allowed_in": "Raman", "gruneisen_parameter": 1.29, "slope_cm-1_per_GPa": 6.7, "kinetic_energy_and_motion": "F 99%"}, {"frequency_cm-1": 251, "symmetry": "Bu", "allowed_in": "infrared", "gruneisen_parameter": 1.1, "slope_cm-1_per_GPa": 6.0, "kinetic_energy_and_motion": "F 92%"}, {"frequency_cm-1": 288, "symmetry": "Ag", "allowed_in": "Raman", "gruneisen_parameter": 0.58, "slope_cm-1_per_GPa": 3.6, "kinetic_energy_and_motion": "Se 100%; stretches Se–Se"}], "bulk_modulus_GPa": 46, "percent_change_of_axes_for_1_percent_of_volume": {"a": 0.24, "b": 0.24, "c": 0.5}}, "structure": {"cell": {"a": 6.273, "b": 6.371, "c": 7.453, "beta": 103.78}, "sites": [["Ba", "4i", 0.2073, 0, 0.8008], ["Se", "4i", 0.348, 0, 0.3702], ["F", "4g", 0, 0.238, 0]], "relaxed_in": "r²SCAN+rVV10", "starting_structure": "a calculated one, made by putting other elements into a structure from the Materials Project or the Crystallography Open Database and relaxing it with the learned potential PET-OMat"}, "ground_state": {"method": "r²SCAN+rVV10", "program": "dft", "energy_above_hull_meV_per_atom": 0, "magnetic_order": "none"}, "notes_on_the_results": {"notes": ["A separate calculation of its harmonic spectrum, by frozen waves, found no imaginary mode at its own wavevectors."]}, "run_times": {"this_property": ["r²SCAN+rVV10 relaxation in a fixed cell, 7 runs (6 atoms, 300 k-points): from 6 s (1 step) to 15 s (5 steps) on 16 vCPUs (AMD EPYC), summing to 87 s.", "r²SCAN+rVV10 finite-difference Γ-point phonons with their ground state, 3 runs (6 atoms, 120 k-points): 17 to 27 s each on 16 vCPUs, summing to 61 s.", "Together these used 39 vCPU-minutes."]}}